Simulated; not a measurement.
{"kind": "a ferroelectric domain wall in a random alloy", "material": "Zn₀.₇₅₀Cd₀.₂₅₀O", "phase": "wurtzite (P6₃mc), whose non-polar parent has flat hexagonal layers. That phase is assumed, and needn't be the stable one, nor switch in practice", "condition": "on its own relaxed lattice", "wall": "180° wall on (11-20), the armchair inversion boundary", "method": "Plane-wave PAW DFT at 0 K, with no applied field and no zero-point energy, in the DFT code, whose builds are named with the runs below. The main method is r²SCAN+rVV10, on whose forces the structures were relaxed. The periodic cell has 240 sites and two walls, and is 25 Å long. It holds one random arrangement (number 1), with the guests spread evenly over the planes, and its lattice is the single domain's, relaxed in the host's shape. The wall's energy is the mean of four walls, from two cells in which the domains have changed places, so that the alloy's local preference for either domain cancels. One wall was then put at four places, 1.7 Å apart, which climbing elastic bands join, with the wall held flat, so that all the rows of atoms in one plane reverse together. A wall that moves row by row meets lower barriers. The learned potential PET-MAD proposed starts and steps. It relaxed 6 shaken copies of each single domain, 11 of each place of the wall and several starting paths for each band, and DFT tried the lowest. A copy of a single domain in which a row had reversed wasn't counted, though in a rich alloy one can be lower. The values in r²SCAN, PBEsol, LDA and HSE06 are single points on the main method's structures, stretched as each one's lattice of the pure host is, which tend to agree better than separate relaxations would. In a rich alloy the pure host's stretch leaves the other methods under stress. The DFT code's energies are on a shifted 2×2×1 k-mesh, at a cutoff of 540 eV (510 in HSE06). Its search for lower electronic states was on for each of those points, which were closed shells, without spin.", "numerical_checks": "One arrangement in a small cell is only a sample. Along one series of AlScN the wall's energy strayed from a smooth trend by up to about 20%. Barriers hold only for the cell that is named, since in AlN eight lone defects' effects on one changed by 100% of their mean size, on average, in a cell of twice the area.", "series": ["The 180° wall on (11-20), the armchair inversion boundary, in ZnO alloyed with Cd, in arrangement 1, changing the share of its Zn that is replaced", "The 180° wall on (11-20), the armchair inversion boundary, in ZnO with about 25% of its Zn replaced, in arrangement 1, changing the guests"], "lab_check": "No measured barrier or binding energy was found, nor any directly measured wall energy, so those are unchecked. The main method met five of six marks on walls' structure and gap, which were set beforehand. At GaN's (10-10) wall one domain's Ga layers lie 7.5 pm along c from the other's N layers, against a measured 8 ± 1 (7% less), and the wall expands by 4.7 pm, against 0 ± 4, which is the miss (1.7% of the planes' spacing; Labat et al., doi:10.1021/acsnano.5b03857). That plane is lower than (11-20), as is seen. The gap there is unchanged within 0.4%, where luminescence suggests a fall of 0.55% (arXiv:1607.04036). That met its mark only barely, so small changes of a gap shouldn't be trusted. In GaN with 31% Sc, the steps between facing columns are 2% larger for the metals, and 15% smaller for N, than those imaged in a film that its authors modelled at that share (arXiv:2312.08645).", "wall_energy_mJ_per_m2": {"r²SCAN+rVV10": 189, "r²SCAN": 171, "PBEsol": 164, "LDA": 190, "HSE06": 151}, "mean_barrier_of_the_three_steps_in_both_directions_mJ_per_m2": {"r²SCAN+rVV10": 119, "r²SCAN": 118, "PBEsol": 116, "LDA": 128, "HSE06": 118}, "agreement": "The methods agree on the sign of the wall's energy, and span 21% of the largest value. The methods agree on the sign of the mean barrier to one step of the wall, and span 9% of the largest value.", "frame": "The wall lies in the xy plane, with the domain A above it and B below, and a step moves it upwards, so that B grows. From the non-polar parent, A's cations are shifted against its anions towards +x, and B's towards −x, and at a 90° wall both towards +z as well. A row is a line of atoms along x.", "steps": [{"band": 1, "cations_in_the_rows_that_reverse": {"Zn": 6, "Cd": 2}, "barrier_upwards_and_downwards_eV": {"r²SCAN+rVV10": [0.941, 0.918], "r²SCAN": [0.938, 0.914], "PBEsol": [0.927, 0.906], "LDA": [0.996, 0.974], "HSE06": [0.943, 0.92]}}, {"band": 2, "cations_in_the_rows_that_reverse": {"Zn": 6, "Cd": 2}, "barrier_upwards_and_downwards_eV": {"r²SCAN+rVV10": [0.997, 0.845], "r²SCAN": [0.989, 0.839], "PBEsol": [0.957, 0.818], "LDA": [1.031, 0.88], "HSE06": [0.994, 0.86]}}, {"band": 3, "cations_in_the_rows_that_reverse": {"Zn": 6, "Cd": 2}, "barrier_upwards_and_downwards_eV": {"r²SCAN+rVV10": [0.811, 0.938], "r²SCAN": [0.803, 0.932], "PBEsol": [0.8, 0.912], "LDA": [0.867, 0.983], "HSE06": [0.812, 0.936]}}], "in_r²SCAN+rVV10": {"lattice_Å": {"a": 3.315, "c": 5.32}, "shift_between_the_domains_as_a_share_of_the_pure_host's": 1.015, "wall's_area_in_the_cell_Å2": 122.2, "pure_host's_wall_energy_mJ_per_m2": 213, "bonds_and_charges": {"about": "An ion's neighbours are the counter-ions within 1.27 times the mean of its three shortest bonds.", "in_a_single_domain": {"Zn": {"ions_by_number_of_neighbours": {"4": 90}, "shortest_mean_longest_bond_Å": [1.919, 1.975, 2.023], "least_and_most_Bader_charge": [1.27, 1.3]}, "O": {"least_and_most_Bader_charge": [-1.29, -1.23]}, "Cd": {"ions_by_number_of_neighbours": {"4": 30}, "shortest_mean_longest_bond_Å": [2.141, 2.17, 2.199], "least_and_most_Bader_charge": [1.19, 1.22]}}, "within_2.9_Å_of_the_walls": {"Zn": {"ions_by_number_of_neighbours": {"4": 48}, "shortest_mean_longest_bond_Å": [1.913, 1.974, 2.09], "least_and_most_Bader_charge": [1.27, 1.3]}, "O": {"least_and_most_Bader_charge": [-1.29, -1.23]}, "Cd": {"ions_by_number_of_neighbours": {"4": 16}, "shortest_mean_longest_bond_Å": [2.112, 2.17, 2.283], "least_and_most_Bader_charge": [1.2, 1.22]}}}}, "gap_on_the_k-mesh,_which_misses_Γ,_in_a_single_domain_and_with_the_walls_eV": {"r²SCAN+rVV10": [1.46, 1.48], "HSE06": [2.57, 2.59]}, "structure_in_r²SCAN+rVV10": {"about": "The atoms within 2.9 Å of the plane where the domains were joined, in Å.", "cell": [[10.641, 0.0, 0.0], [0.0, 11.484, 0.0], [-0.077, 2.857, 25.012]], "atoms": ["Zn -0.398 4.692 -2.529", "Zn 2.137 6.546 -2.452", "O 0.168 6.590 -2.489", "O 2.679 4.638 -2.499", "Zn -0.423 10.468 -2.498", "Zn 2.203 0.912 -2.516", "O 0.227 0.855 -2.570", "O 2.739 10.526 -2.371", "Cd 4.864 4.679 -2.514", "Zn 7.622 6.555 -2.468", "O 5.663 6.688 -2.304", "O 8.253 4.704 -2.591", "Cd 4.914 10.445 -2.559", "Zn 7.670 0.933 -2.648", "O 5.713 0.956 -2.713", "O 8.241 10.539 -2.606", "Zn -0.274 1.848 -0.944", "Zn 2.151 3.730 -0.837", "O 0.127 3.762 -0.866", "O 2.650 1.854 -0.849", "Zn -0.309 7.557 -0.845", "Zn 2.205 9.430 -0.860", "O 0.130 9.465 -0.897", "O 2.694 7.539 -0.852", "Cd 4.920 1.779 -0.897", "Zn 7.765 3.754 -0.932", "O 5.786 3.712 -0.835", "O 8.355 1.911 -1.105", "Zn 4.742 7.563 -0.846", "Cd 7.589 9.376 -0.903", "O 5.334 9.380 -0.749", "O 8.329 7.380 -0.866", "Zn 0.229 10.448 0.828", "Zn 2.668 0.810 0.854", "O -0.166 0.885 0.816", "O 2.246 10.378 0.866", "Zn 0.155 4.688 0.888", "Zn 2.739 6.581 0.905", "O -0.279 6.591 0.898", "O 2.214 4.704 0.880", "Zn 5.364 10.348 0.930", "Cd 8.204 0.970 0.822", "O 4.669 0.652 0.910", "O 7.342 10.528 0.902", "Cd 5.656 4.815 1.000", "Zn 8.333 6.494 0.866", "O 4.728 6.726 0.900", "O 7.907 4.595 0.871", "Zn 0.317 7.549 2.502", "Zn 2.918 9.476 2.473", "O -0.368 9.379 2.340", "O 2.287 7.594 2.540", "Zn 0.246 1.868 2.499", "Zn 2.789 3.744 2.499", "O -0.356 3.759 2.544", "O 2.232 1.845 2.478", "Zn 5.428 7.568 2.492", "Cd 8.103 9.418 2.554", "O 4.922 9.462 2.626", "O 7.397 7.373 2.328", "Cd 5.482 1.762 2.545", "Zn 8.304 3.729 2.594", "O 4.738 3.775 2.644", "O 7.647 1.899 2.675"]}, "run_times": ["r²SCAN+rVV10 relaxation of the unit cell, with starts or steps proposed by the learned potential PET-MAD, and its Berry phases (4 atoms): 22 s on 8 vCPUs (AMD EPYC).", "r²SCAN+rVV10 relaxations and elastic bands of a clean wall in the DFT code, with starts or steps proposed by the learned potential PET-MAD (60 atoms): 844 s on 8 vCPUs (AMD EPYC).", "r²SCAN+rVV10 single points, with a search for lower electronic states (60 atoms): 84 s on 8 vCPUs (AMD EPYC).", "r²SCAN+rVV10 relaxations of the alloy's two single domains, in the DFT code, with starts or steps proposed by the learned potential PET-MAD (240 atoms): 745 s on 16 vCPUs (Intel Xeon).", "r²SCAN+rVV10 relaxations of the alloy with the wall at one place, in the DFT code, with starts or steps proposed by the learned potential PET-MAD, 5 runs (240 atoms): 265 to 464 s each on 16 vCPUs (AMD EPYC, Intel Xeon).", "r²SCAN+rVV10 elastic bands of one step of the wall, in the DFT code, with starts or steps proposed by the learned potential PET-MAD, 3 runs (240 atoms): 4,896 to 9,580 s each on 16 vCPUs (AMD EPYC, Intel Xeon).", "r²SCAN+rVV10 single points, with a search for lower electronic states (240 atoms): 928 s on 16 vCPUs (AMD EPYC).", "r²SCAN relaxation of the unit cell, with starts or steps proposed by the learned potential PET-MAD, and its Berry phases (4 atoms): 23 s on 8 vCPUs (AMD EPYC).", "r²SCAN single points, with a search for lower electronic states (240 atoms): 1,290 s on 16 vCPUs (AMD EPYC).", "PBEsol relaxation of the unit cell, with starts or steps proposed by the learned potential PET-MAD, and its Berry phases (4 atoms): 19 s on 8 vCPUs (AMD EPYC).", "PBEsol single points, with a search for lower electronic states (240 atoms): 990 s on 16 vCPUs (AMD EPYC).", "LDA relaxation of the unit cell, with starts or steps proposed by the learned potential PET-MAD, and its Berry phases (4 atoms): 22 s on 8 vCPUs (AMD EPYC).", "LDA single points, with a search for lower electronic states (240 atoms): 744 s on 16 vCPUs (Intel Xeon).", "HSE06 relaxation of the unit cell, with starts or steps proposed by the learned potential PET-MAD (4 atoms): 25 s on 8 vCPUs (AMD EPYC).", "HSE06 single points, with a search for lower electronic states (240 atoms): 338 s on one H100."]}